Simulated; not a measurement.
{"formula": "CaIn2O4", "space_group": "Fd-3m", "property": "spin–orbit splittings at the band edges", "method": {"name": "r²SCAN with spin–orbit coupling", "program": "dft", "known_error": "In our tests on 11 semiconductors with no atom heavier than tellurium, r²SCAN's split-off energies were typically 5% under the measured ones (in Carrier and Wei, arXiv:cond-mat/0403409), while its gaps are usually too narrow, and its spin splittings have had only one test against measurement (Sakano et al., arXiv:1205.3005)."}, "notes": ["The bands, and so the gap, were made self-consistent with spin–orbit coupling, with no atom moved.", "The crystal has an inversion, which with time reversal keeps every level twofold, so no band's spins are split.", "The remaining notes are on the crystal's structure and ground state.", "The gap in r²SCAN is typically 20 to 30% too narrow, by our tests."], "caution": "The crystal's structure or ground state is in some doubt; see the notes after the results.", "structure": {"origin_choice": 2, "cell": {"a": 9.28}, "sites": [["Ca", "8a", 0.125, 0.125, 0.125], ["In", "16d", 0.5, 0.5, 0.5], ["O", "32e", 0.264, 0.264, 0.264]], "relaxed_in": "r²SCAN", "starting_structure": "a calculated one from the Materials Project"}, "values": {"r²SCAN_gap_without_the_coupling_eV": 2.64, "r²SCAN_gap_with_the_coupling_eV": 2.64, "valence_top_at": "Γ", "conduction_bottom_at": "Γ", "valence_spin_splitting_meV": 0, "valence_spin_splitting_coefficient_α_eV_Å": 0, "conduction_spin_splitting_meV": 0, "conduction_spin_splitting_coefficient_α_eV_Å": 0}, "measured": ["Measured on CaIn2O4 (Pnma): band gap 3.2 eV (powder, approximate, RuO2-loaded photocatalyst).", "Measured on CaIn2O4 (orthorhombic, Pnma): band gap 3.88 eV (powder, diffuse reflectance)."], "ground_state": {"method": "r²SCAN", "program": "dft", "energy_above_hull_meV_per_atom": 16, "magnetic_order": "none"}, "notes_on_the_results": {"notes": ["Without the coupling, the valence edge at Γ is a threefold level. With it, the second pair of levels there lies under 1 meV lower than the first, and the third 4.8 meV lower. The closest fit to one threefold level has a split-off energy of 4.8 meV. That doesn't count as a value, since without the coupling another level lies only 193 meV beyond it, and may be among those pairs.", "Without the coupling, the conduction edge isn't a threefold level that lies clear of the other bands, so it gets no split-off energy.", "The remaining notes are on the crystal's structure and ground state.", "The crystal lies 16 meV per atom above another structure of this formula, one built by analogy with a form of SrIn₂O₄, in space group Pnma."]}, "run_times": {"this_property": ["r²SCAN+SOC single point with band energies (14 atoms, 4×4×4 k-mesh, with a search for the band edges): 50 s on 16 vCPUs (Intel Xeon)."]}}